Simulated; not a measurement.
{"step": "PH* → H* + P*", "face": "MnP-type RhSi(011)", "about": "Part of a network of reactions for the thermal atomic layer deposition of RhSi on itself. The slab was cut from the crystal at rev-vdW-DF2's lattice (a = 5.570, b = 3.107, c = 6.393 Å), and is 7.0 Å thick, with its lowest 50% of atoms held and Si outermost. In rev-vdW-DF2 it had the lowest surface energy of 38 endings of 9 low-index faces that aren't polar, each in its smallest cell, at chemical potentials midway between those of the film's equilibria with its two neighbouring solids. In rev-vdW-DF2's tests of this slab with Cl, CO and an adatom, a finer k-mesh than the energies' moved an energy of adsorption by up to 0.02 eV (1.2%), and more held layers by 0.05 eV (3.8%), where the percentages are of those energies' mean size. The film is taken to be this form of the crystal, though it may grow in another, or be amorphous.", "method": "Plane-wave PAW DFT in our DFT code. rev-vdW-DF2 made the structures and vibrations, from starts that learned potentials proposed, and r²SCAN+rVV10, optB88-vdW and RPBE are single points on those structures. optB88-vdW is close kin to rev-vdW-DF2, so their agreement shows little, and RPBE has no dispersion, so it binds large fragments too weakly. A star marks what is adsorbed. Each fragment is alone in its cell on a clean face, where a film that grows is crowded and rough. Energies are electronic, with no zero-point energy unless they say so. The slab is Rh48Si48, with its lowest 48 atoms held, in a cell of 1.58 nm² by 22.5 Å, with a dipole correction. Its k-mesh is 2×2 shifted for structures and 2×2 shifted for energies, which are extrapolated from a Gaussian smearing of 0.2 eV. Each energy had a search for lower electronic states. rev-vdW-DF2's also tested for a magnet, and the other methods have spin only where it found one. Wavenumbers are with the slab held still, so by the reduced mass the stretch of a bond to one of its atoms is too low, by up to about half where that atom is much the lighter. Reactants and products are each at their lowest found, and apart, from runs that aren't among those timed here. Atoms count as bonded within 1.22 times the sum of their covalent radii plus 0.1 Å, and hollows of different stacking aren't told apart.", "search": "The learned potential PET-MAD began 18 scans and 40 guesses with the bonds half made, and refined the lowest, which it also tried at 24 other places. Another learned potential climbed from 32 copies of the lowest tops. DFT tried 3 of the lowest paths, and a lower one may exist. Moves between sites and conformers are taken to be faster than the step. One calculator jumped between all these structures, which is the likely cause of any warning on its trajectory's energy.", "known_errors": ["Against 15 barriers of small molecules on Ru, Rh, Ir and NiAl, derived from measurements (three are those of functionals that match molecular beams, one of them RPBE), the mean absolute error was 0.41 eV (46% of the mean size) in rev-vdW-DF2, 0.50 (55%) in r²SCAN+rVV10, 0.35 (39%) in optB88-vdW and 0.16 (18%) in RPBE. On average rev-vdW-DF2 put the 7 from the gas 0.56 eV (77%) too low, the 5 splittings on the surface 0.29 eV (31%) too low and the 3 recombinations 0.28 eV (22%) too high. In rev-vdW-DF2, 29 differences between them of over 0.2 eV (0.87 on average) were 58% off, and 86% had the right sign. So rev-vdW-DF2 missed our pass mark (0.2 eV and 25%, with differences under 50% off and 85% right in sign). RPBE met it. Trends between faces are barely tested. No measured case had a halogen, a precursor or a large ligand, or was on Mo or a silicide.", "A random 162 steps were searched again on PET-MAD alone, about three times as hard and from another seed. In rev-vdW-DF2 its top was over 0.1 eV lower (about 14% of a typical barrier) in 24, and that much higher in 11. Only 10 of the lower ones were converged saddles that lead to the products, and those were at most 0.5 eV lower.", "As a test of the program alone, VASP made r²SCAN+rVV10 single points on the same structures for 1099 steps of smaller fragments without spin. Its barriers differed from our DFT code's by a mean 0.004 eV (0.6% of their mean size), and by at most 0.03."], "outcome": "The top is a saddle that was converged on DFT's forces, with a negative curvature along its mode. DFT relaxations from its two sides gave the structures before and after it. Those could stop at 0.05 eV/Å, so either may be a shelf and no true minimum.", "top_above_the_reactants_eV": {"rev-vdW-DF2": 0.48, "r²SCAN+rVV10": 0.44, "optB88-vdW": 0.56, "RPBE": 0.56, "range": "0.12 eV, 24% of their mean size (0.12 eV without RPBE)"}, "reaction_energy_eV": {"rev-vdW-DF2": -0.15, "r²SCAN+rVV10": -0.33, "optB88-vdW": -0.12, "RPBE": -0.23, "range": "0.21 eV, 101% of their mean size (0.21 eV without RPBE)", "signs": "agree"}, "rates": {"about": "By transition-state theory, at kT/h over the highest in free energy of the top and the two sides, with no tunnelling, diffusion or count of equivalent paths. Where two fragments meet, a constant is per site, and is to be multiplied by both coverages. The adsorbate's atoms vibrate harmonically on a rigid slab, with imaginary modes and those under 50 cm⁻¹ raised to that, which understates the entropy of what is loosely bound.", "°C": [200, 300, 400], "forward": {"rev-vdW-DF2_zero_point_change_to_the_top_eV": -0.08, "rev-vdW-DF2_prefactor_over_the_top_at_300_°C_per_s": "7.4e+12", "log10_rate_constant_per_s": {"rev-vdW-DF2": [8.5, 9.3, 9.9], "r²SCAN+rVV10": [9.0, 9.7, 10.2], "optB88-vdW": [7.6, 8.6, 9.3], "RPBE": [7.7, 8.7, 9.3], "range": [1.4, 1.1, 0.9], "range_without_RPBE": [1.4, 1.1, 0.9]}}, "backward": {"rev-vdW-DF2_zero_point_change_to_the_top_eV": -0.06, "rev-vdW-DF2_prefactor_over_the_top_at_300_°C_per_s": "6.9e+12", "log10_rate_constant_per_s": {"rev-vdW-DF2": [6.8, 7.9, 8.7], "r²SCAN+rVV10": [5.3, 6.7, 7.6], "optB88-vdW": [6.1, 7.3, 8.2], "RPBE": [5.2, 6.5, 7.5], "range": [1.6, 1.4, 1.2], "range_without_RPBE": [1.5, 1.2, 1.1]}}}, "in_rev-vdW-DF2": {"apart": {"PH*": "P to 2 Rh and 1 Si", "H*": "H to 1 Si", "P*": "P to 2 Rh and 2 Si"}, "along_the_path": {"before": {"eV_against_the_top_on_the_structures_mesh": -0.16, "parting_P1–H2_Å": 1.54, "bonded": "P to 2 Rh and 1 Si; H to 1 Rh"}, "top": {"eV_against_the_top_on_the_structures_mesh": 0.0, "parting_P1–H2_Å": 1.97, "bonded": "P to 2 Rh and 1 Si; H to 1 Rh"}, "after": {"eV_against_the_top_on_the_structures_mesh": -0.23, "parting_P1–H2_Å": 2.73, "bonded": "P to 2 Rh and 1 Si; H to 2 Rh"}}, "at_the_top": {"bonds_to_the_slab_Å": {"P1–Si(s)": [2.22], "P1–Rh(s)": [2.4, 2.49], "H2–Rh(s)": [1.68]}, "bader_charge_e": -0.47, "bader_charges_e": {"P1": -0.39, "H2": -0.09}, "work_function_eV": {"clean": 4.84, "with_it": 4.88}, "d_band_centre_of_the_bonded_atoms_when_clean_eV": -2.06, "largest_move_of_a_slab_atom_Å": 0.36, "wavenumbers_cm-1": "629i 207 218 346 432 1584", "structure_Å": "P1 0.00 0.00 1.32; H2 -0.10 1.91 0.82; Rh(s) -0.63 -1.05 -0.75; Rh(s) 0.89 1.50 -0.47; Si(s) 1.82 -0.74 0.30"}}, "run_times": ["a search for a fragment's poses with the learned potential PET-MAD (98 atoms): 104 s on 16 vCPUs (AMD EPYC).", "a search for a step's saddles with the learned potential PET-MAD (98 atoms): 675 s on 16 vCPUs (Intel Xeon).", "rev-vdW-DF2 search for a saddle and its ends in our DFT code, with the learned potential PET-MAD choosing the steps (98 atoms): 773 s on 16 vCPUs (AMD EPYC).", "rev-vdW-DF2 relaxation of a slab in our DFT code (96 atoms): 34 s on 16 vCPUs (AMD EPYC).", "rev-vdW-DF2 single point on a slab in our DFT code, with a search for lower electronic states, 3 runs (96 to 98 atoms): 20 to 895 s each on 16 vCPUs (AMD EPYC, Intel Xeon).", "r²SCAN+rVV10 single point on a slab in our DFT code, with a search for lower electronic states, 2 runs (96 to 98 atoms): 98 to 231 s each on 16 vCPUs (AMD EPYC, Intel Xeon).", "optB88-vdW single point on a slab in our DFT code, with a search for lower electronic states, 2 runs (96 to 98 atoms): 34 to 51 s each on 16 vCPUs (AMD EPYC, Intel Xeon).", "RPBE single point on a slab in our DFT code, with a search for lower electronic states, 2 runs (96 to 98 atoms): 19 to 98 s each on 16 vCPUs (AMD EPYC, Intel Xeon).", "searches for saddles and their ends with a learned potential, and not DFT (98 atoms): 11 s on one shared H100.", "rev-vdW-DF2 force constants of an adsorbate by finite differences in our DFT code (98 atoms): 207 s on 16 vCPUs (AMD EPYC)."]}